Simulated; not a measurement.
{"formula": "TiH2Cl3", "space_group": "P6_3/mmc", "property": "orbital make-up of the electronic states", "method": {"name": "r²SCAN+U+rVV10 (U = 1.4 eV on Ti), with Löwdin's projections of the states", "program": "our DFT code", "known_error": "In our tests on eleven compounds of Cr to Ni, VASP's U, which acts on other orbitals than our DFT code's, gave the d states 1 to 9 points more of the valence edge, in one made the lowest empty state another band's, and moved the d states' centre up by up to 0.4 eV and the anion's p down by up to 0.6 in the five where those were compared, while another choice of orbitals often changes a share by 10 to 60% of itself."}, "notes": ["Our DFT code projects the states on free atoms' orbitals, made orthogonal by Löwdin's method, and our own script averages over energy, so counts and shares are approximate.", "A shell's centre is the mean energy of the middle 80% of its filled states, over all its element's atoms, and its marks are the means around their 10% and 90% points. Its count includes its share of the bonds, so a formally empty shell has one too.", "Energies are from the valence-band top, and states are counted down to −12 eV, or −17 for Ti 3d and Cl 3p. A shell may have gaps between its marks, so its centre is a mean and needn't be a level. Weight in a distant band can pull a mark far out, and the centre too.", "The U lowers the filled states of the shell that it acts on and raises the empty ones, so these figures depend on its size.", "The shares of the highest filled and the lowest empty state are means over any states that are degenerate with them. Those within 0.3 eV can differ, since a flatter band nearby can outweigh that state.", "The rest of the states lies in shells that aren't named, such as most elements' outer s, or in no orbital, as between the atoms. Most metals' empty p shells aren't projected on, so their neighbours' counts and shares take in part of that weight.", "The remaining notes are on the crystal's structure and ground state.", "In our tests on five chlorides and bromides, the gap in r²SCAN with a U was up to 1.5 eV too narrow.", "r²SCAN+U+rVV10 can choose the wrong magnetic order, or give one to a crystal that really has none.", "A U can give moments to a compound with one d electron that really has none, as it does the metal SrVO₃, and VO₂, whose ions really pair."], "caution": "The crystal's structure or ground state is in some doubt; see the notes after the results.", "structure": {"cell": {"a": 6.969, "c": 5.879}, "sites": [["Ti", "2a", 0, 0, 0], ["H", "4f", "1/3", "2/3", 0.1867], ["Cl", "6h", 0.8403, 0.6806, 0.25]], "relaxed_in": "r²SCAN+U+rVV10 (U = 1.4 eV on Ti)", "starting_structure": "a calculated one from the Alexandria database"}, "values": {"filled_shells": {"Ti 3d": {"electrons_per_atom": 2.5, "centre_eV": null, "lower_mark_eV": null, "upper_mark_eV": -0.2}, "H 1s": {"electrons_per_atom": 1.0, "centre_eV": -4.59, "lower_mark_eV": -5.0, "upper_mark_eV": -3.7}, "Cl 3p": {"electrons_per_atom": 5.4, "centre_eV": -3.32, "lower_mark_eV": -4.7, "upper_mark_eV": -2.1}}, "shares_within_0.3_eV_of_the_valence_band_top_percent": {"Ti 3d": 74, "Cl 3p": 25, "the rest": 1}, "shares_within_0.3_eV_of_the_conduction_band_bottom_percent": {"Ti 3d": 86, "Cl 3p": 12, "the rest": 2}, "shares_of_the_highest_filled_state_percent": {"Ti 3d": 73, "Cl 3p": 26, "the rest": 1}, "shares_of_the_lowest_empty_state_percent": {"Ti 3d": 87, "Cl 3p": 11, "the rest": 2}}, "ground_state": {"method": "r²SCAN+U+rVV10", "program": "our DFT code", "energy_above_hull_meV_per_atom": 28, "magnetic_order": "antiferromagnetic"}, "notes_on_the_results": {"notes": ["Part of Ti 3d lies far down, among the s bands, which pull its lower mark down to −7.9 eV, and can pull its centre too, which comes out at −2.87 eV, so neither is given as a value.", "The remaining notes are on the crystal's structure and ground state.", "The electrons with a U may settle in several states, and this is the lowest that a search found in this cell."]}, "run_times": {"this_property": ["Our DFT code, r²SCAN+U+rVV10 single point with density of states (24 atoms, 60 k-points, 400-point k-mesh for the density of states, spin-polarised): 80 s on 16 vCPUs (Intel Xeon)."]}}